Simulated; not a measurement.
{"formula": "Ca4IrIn", "space_group": "C2/c", "property": "plasma frequency and Fermi velocity", "method": {"name": "r²SCAN", "program": "The DFT code and BoltzTraP2 26.3.1", "known_error": "In our tests on 28 metals, its plasma frequencies missed the measured ones by 13% in the median and were mostly too high, most of all in the magnets Fe and FeSn, at 1.7 and 2.6 times the measured."}, "notes": ["BoltzTraP2 interpolated the bands from 1256 irreducible k-points. The sums over the Fermi surface are at 300 K, without spin–orbit coupling. The plasma frequency is Drude's, unscreened. All electrons are taken to have one mean free path λ, which isn't calculated. Correlations that make electrons heavier are left out."], "values": {"plasma_frequency_eV": 2.24, "rms_fermi_velocity_1e5_m_per_s": 3.9, "resistivity_times_mean_free_path_1e-16_ohm_m2": 40.6, "lowest_plasma_frequency_eV": 2.08, "highest_plasma_frequency_eV": 2.43, "resistivity_times_mean_free_path_along_best_axis_1e-16_ohm_m2": 35.4, "resistivity_times_mean_free_path_along_worst_axis_1e-16_ohm_m2": 44.2}, "structure": {"cell": {"a": 9.011, "b": 13.688, "c": 6.109, "beta": 110.07}, "sites": [["Ca", "8f", 0.1113, 0.1658, 0.0579], ["Ca", "8f", 0.216, 0.4286, 0.3597], ["Ir", "4e", 0, 0.0012, 0.25], ["In", "4e", 0, 0.633, 0.25]], "relaxed_in": "r²SCAN", "starting_structure": "a calculated one from the Alexandria database"}, "ground_state": {"method": "r²SCAN", "program": "dft", "energy_above_hull_meV_per_atom": 0, "magnetic_order": "none"}, "notes_on_the_results": {"notes": ["The plasma frequency is 2.43 eV at 7° from c, 2.19 along b and 2.08 at 7° from the normal to the bc plane, with a root mean square of 2.24. On their own k-mesh, these sums have 0.37 states per eV and atom at the Fermi level.", "The resistivity times λ is 35.4 × 10⁻¹⁶ Ω m² at 11° from c, 43.4 along b and 44.2 at 11° from the normal to the bc plane, with a harmonic mean of 40.6."]}, "run_times": {"this_property": ["r²SCAN single point with band energies, 7 runs (12 atoms, 160 k-points): from 16 s (bands at 69 k-points) to 51 s (bands at 1,256 k-points) on 16 vCPUs (AMD EPYC), summing to 3.2 min.", "BoltzTraP2, band interpolation and Boltzmann transport, 4 runs (12 atoms, 7 bands): from 2 s (498 irreducible k-points) to 8 s (1,256 irreducible k-points) on 4 vCPUs (AMD EPYC), summing to 16 s.", "Together these used 52 vCPU-minutes."]}}